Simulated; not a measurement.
{"formula": "Mg3V2O8", "space_group": "R-3m", "property": "point defect", "of": {"defect": "Li on Mg's site"}, "method": {"name": "HSE06 supercell at one k-point, with the atoms held where r²SCAN left them after a search in PBEsol, and corrected for its size", "program": "VASP 6.6.1, with our DFT code for the band gap and the permittivities, and pydefect 0.10.1 for the correction", "known_error": "Only two deep acceptors' levels were checked, which were 0.06 and 0.13 eV deeper than measured; it binds localised holes less deeply than our study in r²SCAN, by up to 2 eV in the widest gaps."}, "notes": ["Charges from +1 to −1 were calculated, in a supercell of 78 atoms whose images lie 9.8 Å apart. There, at one mean-value k-point, away from Γ, VASP relaxed nine defect structures with PBEsol, and then, with r²SCAN, the best at each charge that the defect held. A relaxation stops, often at its first step in the second functional, once it is predicted to gain under 4 meV more in the first or 8 meV in the second, and that gain is counted. One that runs out of steps may have up to 50 meV left. The size correction (after Kumagai and Oba) uses a static permittivity of 8.4 to 9.3 by axis.", "Only the nearest neighbours are listed, so longer bonds may be left out.", "In such a compound of V, HSE06's gap may be too wide as well as too narrow, and the levels' depths err with it.", "The remaining notes are on the crystal's structure and ground state.", "In our tests on thirteen oxides of pentavalent V, the gap in r²SCAN was from 13% narrower than the measured one to 30% wider, and more often wider."], "caution": "Some of these results are doubtful; see the notes after them.", "structure": {"cell": {"a": 5.992, "c": 13.728}, "sites": [["Mg", "9d", 0.5, 0, 0.5], ["V", "6c", 0, 0, 0.3759], ["O", "6c", 0, 0, 0.2445], ["O", "18h", 0.154, 0.846, 0.5824]], "relaxed_in": "r²SCAN", "starting_structure": "a calculated one from the Materials Project"}, "values": {"host_band_gap_eV": 4.98, "stable_charges": [0, -1], "further_charges_may_be_stable": true, "transition_levels": [{"charges": "0/-1", "above_valence_band_eV": 0.74, "below_conduction_band_eV": 4.24}]}, "ground_state": {"method": "r²SCAN", "program": "our DFT code", "energy_above_hull_meV_per_atom": 19, "magnetic_order": "none"}, "notes_on_the_results": {"notes": ["VASP then ran HSE06 on two of the defect's structures and on the perfect cell, with the atoms held. Those are the states that were stable in r²SCAN or might become so, and the hybrid hasn't tested any other charge. The valence-band top is the perfect cell's highest level, moved by r²SCAN's step from its k-point to the true top, and the gap of 5.0 eV is HSE06's by our DFT code.", "As the Fermi level rises through the gap, the defect's charge goes from 0 to −1. (0/−1) lies 0.74 eV above the valence-band top and 4.24 eV below the conduction-band bottom. No positive state was found to be stable in the gap (but no starting structure put a second hole into the first one's distortion).", "Counting from the valence-band top, the study from r²SCAN's energies, in the same gap, has (0/−1) at 1.02 eV. That study's energy at a charge of 0 isn't plain r²SCAN's, whose self-interaction tends to spread a carrier. The trapped hole's energy is taken from its orbital, as calculated in the same structure without that carrier.", "At a charge of −1, it has 6 O at 2.03 to 2.21 Å, where Mg had 6 O at 2.03 to 2.13 Å. At a charge of 0, with one unpaired electron and 63% of the atoms' spin on one O, it has 6 O at 1.96 to 2.27 Å, where Mg had 6 O at 2.03 to 2.13 Å.", "At a charge of 0, HSE06 leaves a force of 1.1 eV/Å, net of any in the perfect cell, on an atom, so that state might gain up to some tenths of an eV by relaxing. With self-interaction taken out, the study in r²SCAN traps a hole 1.02 eV from the valence-band top, at a charge of 0. Methods can differ by half an eV or more on such a carrier, even on one structure.", "The remaining notes are on the crystal's structure and ground state.", "The crystal lies 19 meV per atom above another structure of this formula, one from the Materials Project in space group Cmce."]}, "run_times": {"this_property": ["Our DFT code, r²SCAN single point (13 atoms, 4×4×4 k-mesh): 5 s on 4 vCPUs (AMD EPYC).", "Our DFT code, HSE06 single point with band energies (13 atoms, 50 k-points, bands at 4 k-points): 32 s on 16 vCPUs (AMD EPYC).", "Our DFT code, r²SCAN single point with band energies (13 atoms, 5×5×5 k-mesh, bands at 4 k-points): 6 s on 4 vCPUs (AMD EPYC).", "Our DFT code, r²SCAN DFPT Γ-point phonons, permittivity and Born charges with their ground state (13 atoms, 4×4×4 k-mesh, further k-points of its own for the field's response): 18 s on 16 vCPUs (AMD EPYC).", "pydefect, finite-size charge corrections, 16 runs: 2 to 3 s each on 4 vCPUs (AMD EPYC), summing to 39 s.", "Its runs, timed or not, include those on the perfect crystal, and the semilocal search for the defect's structures."]}}